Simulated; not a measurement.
{"step": "cyclo[CH(SiI)CHCHCHCH]* → cyclo[CH(Si)CHCHCHCH]* + I*", "face": "NiSi(111)", "about": "Part of a network of reactions for the thermal atomic layer deposition of NiSi on itself. The slab was cut from the crystal at rev-vdW-DF2's lattice (a = 5.156, b = 3.364, c = 5.600 Å), and is 8.2 Å thick, with its lowest 57% of atoms held and Ni and Si outermost. In rev-vdW-DF2 it had the lowest surface energy, by only 1 to 3%, of 39 endings of 9 low-index faces that aren't polar, each in its smallest cell, at chemical potentials midway between those of the film's equilibria with its two neighbouring solids. In rev-vdW-DF2's tests of this slab with Cl, CO and an adatom, a finer k-mesh than the energies' moved an energy of adsorption by up to 0.01 eV (0.8%), a wider cell (where the site was the same) by 0.009 eV (0.7%), and more held layers by 0.03 eV (2.3%), where the percentages are of those energies' mean size.", "method": "Plane-wave PAW DFT in our DFT code. rev-vdW-DF2 made the structures and vibrations, from starts that learned potentials proposed, and r²SCAN+rVV10, optB88-vdW and RPBE are single points on those structures. optB88-vdW is close kin to rev-vdW-DF2, so their agreement shows little, and RPBE has no dispersion, so it binds large fragments too weakly. A star marks what is adsorbed. Each fragment is alone in its cell on a clean face, where a film that grows is crowded and rough. Energies are electronic, with no zero-point energy unless they say so. The slab is Ni42Si48, with its lowest 51 atoms held, in a cell of 1.16 nm² by 25 Å, with a dipole correction. Its k-mesh is 2×2 shifted for structures and 3×3 shifted for energies, which are extrapolated from a Gaussian smearing of 0.2 eV. Each energy had a search for lower electronic states. rev-vdW-DF2's also tested for a magnet, and the other methods have spin only where it found one. Wavenumbers are with the slab held still, so by the reduced mass the stretch of a bond to one of its atoms is too low, by up to about half where that atom is much the lighter. Reactants and products are each at their lowest found, and apart, from runs that aren't among those timed here. Atoms count as bonded within 1.22 times the sum of their covalent radii plus 0.1 Å, and hollows of different stacking aren't told apart.", "search": "The learned potential PET-MAD began 18 scans and 40 guesses with the bonds half made, and refined the lowest, which it also tried at 24 other places. Another learned potential climbed from 32 copies of the lowest tops. DFT tried 3 of the lowest paths, and a lower one may exist. Moves between sites and conformers are taken to be faster than the step. One calculator jumped between all these structures, which is the likely cause of any warning on its trajectory's energy.", "known_errors": ["Against 15 barriers of small molecules on Ru, Rh, Ir and NiAl, derived from measurements (three are those of functionals that match molecular beams, one of them RPBE), the mean absolute error was 0.41 eV (46% of the mean size) in rev-vdW-DF2, 0.50 (55%) in r²SCAN+rVV10, 0.35 (39%) in optB88-vdW and 0.16 (18%) in RPBE. On average rev-vdW-DF2 put the 7 from the gas 0.56 eV (77%) too low, the 5 splittings on the surface 0.29 eV (31%) too low and the 3 recombinations 0.28 eV (22%) too high. In rev-vdW-DF2, 29 differences between them of over 0.2 eV (0.87 on average) were 58% off, and 86% had the right sign. So rev-vdW-DF2 missed our pass mark (0.2 eV and 25%, with differences under 50% off and 85% right in sign). RPBE met it. Trends between faces are barely tested. No measured case had a halogen, a precursor or a large ligand, or was on Mo or a silicide.", "A random 162 steps were searched again on PET-MAD alone, about three times as hard and from another seed. In rev-vdW-DF2 its top was over 0.1 eV lower (about 14% of a typical barrier) in 24, and that much higher in 11. Only 10 of the lower ones were converged saddles that lead to the products, and those were at most 0.5 eV lower.", "As a test of the program alone, VASP made r²SCAN+rVV10 single points on the same structures for 1099 steps of smaller fragments without spin. Its barriers differed from our DFT code's by a mean 0.004 eV (0.6% of their mean size), and by at most 0.03."], "outcome": "The top is a saddle that was converged on DFT's forces, with a negative curvature along its mode. DFT relaxations from its two sides gave the structures before and after it. Those could stop at 0.05 eV/Å, so either may be a shelf and no true minimum.", "top_above_the_reactants_eV": {"rev-vdW-DF2": 0.22, "r²SCAN+rVV10": 0.13, "optB88-vdW": 0.27, "RPBE": 0.31, "range": "0.18 eV, 77% of their mean size (0.14 eV without RPBE)"}, "reaction_energy_eV": {"rev-vdW-DF2": -0.63, "r²SCAN+rVV10": -0.77, "optB88-vdW": -0.66, "RPBE": -0.74, "range": "0.14 eV, 20% of their mean size (0.14 eV without RPBE)", "signs": "agree"}, "rates": {"about": "By transition-state theory, at kT/h over the highest in free energy of the top and the two sides, with no tunnelling, diffusion or count of equivalent paths. Where two fragments meet, a constant is per site, and is to be multiplied by both coverages. The adsorbate's atoms vibrate harmonically on a rigid slab, with imaginary modes and those under 50 cm⁻¹ raised to that, which understates the entropy of what is loosely bound.", "°C": [200, 300, 400], "forward": {"rev-vdW-DF2_zero_point_change_to_the_top_eV": -0.02, "rev-vdW-DF2_prefactor_over_the_top_at_300_°C_per_s": "3.7e+12", "log10_rate_constant_per_s": {"rev-vdW-DF2": [10.4, 10.8, 11.1], "r²SCAN+rVV10": [11.4, 11.7, 11.8], "optB88-vdW": [9.9, 10.4, 10.7], "RPBE": [9.5, 10.0, 10.4], "range": [1.9, 1.7, 1.4], "range_without_RPBE": [1.5, 1.3, 1.1]}}, "backward": {"rev-vdW-DF2_zero_point_change_to_the_top_eV": -0.04, "rev-vdW-DF2_prefactor_over_the_top_at_300_°C_per_s": "9.6e+11", "log10_rate_constant_per_s": {"rev-vdW-DF2": [3.3, 4.8, 5.9], "r²SCAN+rVV10": [2.8, 4.4, 5.5], "optB88-vdW": [2.4, 4.1, 5.3], "RPBE": [1.2, 3.0, 4.4], "range": [2.1, 1.8, 1.5], "range_without_RPBE": [0.9, 0.7, 0.6]}}}, "in_rev-vdW-DF2": {"apart": {"cyclo[CH(SiI)CHCHCHCH]*": "Si to 1 Ni and 2 Si; C to 1 Ni; C to 1 Si (×3)", "I*": "I to 1 Si", "cyclo[CH(Si)CHCHCHCH]*": "Si to 2 Ni and 3 Si; C to 1 Si (×2)"}, "along_the_path": {"before": {"eV_against_the_top_on_the_structures_mesh": -0.11, "parting_I1–Si2_Å": 2.55, "bonded": "Si to 1 Ni and 3 Si; C to 1 Si (×3); C to 1 Ni"}, "top": {"eV_against_the_top_on_the_structures_mesh": 0.0, "parting_I1–Si2_Å": 3.07, "bonded": "I to 1 Si; Si to 1 Ni and 2 Si; C to 1 Si (×3); C to 1 Ni"}, "after": {"eV_against_the_top_on_the_structures_mesh": -0.22, "parting_I1–Si2_Å": 4.1, "bonded": "I to 1 Si; Si to 3 Ni and 3 Si; C to 1 Si (×3); C to 1 Ni"}}, "at_the_top": {"bonds_to_the_slab_Å": {"I1–Si(s)": [2.69], "Si2–Ni(s)": [2.26], "Si2–Si(s)": [2.28, 2.56], "C5–Si(s)": [1.9], "C7–Ni(s)": [2.14], "C9–Si(s)": [1.92], "C11–Si(s)": [1.96]}, "own_bonds_Å": {"I1–Si2": 3.07, "Si2–C3": 1.95, "C3–C5": 1.54, "C5–C7": 1.54, "C7–C9": 1.53, "C3–C11": 1.55, "C9–C11": 1.53}, "bader_charge_e": -2.03, "bader_charges_e": {"I1": -0.39, "Si2": 0.76, "C3": -0.6, "C5": -0.62, "C7": -0.19, "C9": -0.59, "C11": -0.56}, "work_function_eV": {"clean": 4.92, "with_it": 4.41}, "d_band_centre_of_the_bonded_atoms_when_clean_eV": -2.02, "largest_move_of_a_slab_atom_Å": 1.04, "wavenumbers_cm-1": "31i 31 80 122 167 212 267 326 371 381 479 533 589 634 691 716 766 853 862 891 935 964 991 1000 1009 1056 1127 1154 1192 1217 1226 2933 2958 2980 2982 3011", "structure_Å": "I1 0.00 0.00 2.50; Si2 2.15 -1.50 0.90; C3 3.01 -2.76 2.11; H4 2.83 -2.50 3.16; C5 4.51 -2.99 1.83; H6 5.17 -2.49 2.55; C7 4.75 -4.51 1.71; H8 5.48 -4.95 2.39; C9 3.38 -5.19 1.66; H10 3.25 -5.98 2.42; C11 2.33 -4.08 1.68; H12 1.43 -4.32 2.26; Si(s) 0.06 0.29 -0.17; Si(s) 2.92 0.34 -0.22; Si(s) 1.75 -3.79 -0.17; Ni(s) 0.30 -2.01 -0.31; Si(s) 5.07 -2.73 0.03; Ni(s) 5.71 -4.94 -0.16; Si(s) 3.60 -5.83 -0.14"}}, "notes_on_the_results": {"doubts": ["The top moves an atom of the slab by 1.04 Å, so it doesn't simply lie on the face as that was cut."]}, "run_times": ["a search for a fragment's poses with the learned potential PET-MAD (102 atoms): 912 s on 16 vCPUs (Intel Xeon).", "a search for a step's saddles with the learned potential PET-MAD (102 atoms): 655 s on 16 vCPUs (AMD EPYC).", "rev-vdW-DF2 search for a saddle and its ends in our DFT code, with the learned potential PET-MAD choosing the steps (102 atoms): 679 s on 16 vCPUs (AMD EPYC).", "rev-vdW-DF2 relaxation of a slab in our DFT code (90 atoms): 40 s on 16 vCPUs (AMD EPYC).", "rev-vdW-DF2 single point on a slab in our DFT code, with a search for lower electronic states, 3 runs (90 to 102 atoms): 27 to 270 s each on 16 vCPUs (AMD EPYC).", "r²SCAN+rVV10 single point on a slab in our DFT code, with a search for lower electronic states, 2 runs (90 to 102 atoms): 126 to 154 s each on 16 vCPUs (AMD EPYC).", "optB88-vdW single point on a slab in our DFT code, with a search for lower electronic states, 2 runs (90 to 102 atoms): 44 to 50 s each on 16 vCPUs (AMD EPYC).", "RPBE single point on a slab in our DFT code, with a search for lower electronic states, 2 runs (90 to 102 atoms): 29 to 39 s each on 16 vCPUs (AMD EPYC).", "searches for saddles and their ends with a learned potential, and not DFT (102 atoms): 27 s on one shared H100.", "rev-vdW-DF2 force constants of an adsorbate by finite differences in our DFT code, 2 runs (102 atoms): 490 to 549 s each on 16 vCPUs (AMD EPYC)."]}